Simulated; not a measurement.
{"formula": "Hf3Ir2Ga3", "space_group": "P-62m", "property": "Mössbauer parameters", "of": {"nucleus": "193Ir"}, "method": {"name": "r²SCAN", "program": "dft", "known_error": "These runs use's own PAW data, which differ from the ground state's."}, "notes": ["Spin–orbit coupling is left out, which can move the gradients at and beside Hf and Ir. In our tests it moved some heavy elements' by next to nothing, and Bi's in Bi₂Se₃ by over half."], "structure": {"cell": {"a": 7.193, "c": 3.19}, "sites": [["Hf", "3f", 0.4051, 0, 0], ["Ir", "2d", "1/3", "2/3", 0.5], ["Ga", "3g", 0.7686, 0, 0.5]], "relaxed_in": "r²SCAN", "starting_structure": "a calculated one from the Alexandria database"}, "values": {"sites": {"Ir": {"isomer_shift_mm_per_s": 1.79, "quadrupole_splitting_mm_per_s": 3.72, "Vzz_1e21_V_per_m2": 24.1, "asymmetry": 0, "Vzz_axis": "along c"}}}, "ground_state": {"method": "r²SCAN", "program": "dft", "energy_above_hull_meV_per_atom": 108, "magnetic_order": "none"}, "notes_on_the_results": {"notes": ["The parameters are for atoms at rest. Velocities are for the γ ray of 73 keV. The splitting has the sign of eQVzz, for the ground level's tabulated quadrupole moment Q of +751 mb (Stone, IAEA, INDC(NDS)-0833, 2021).", "By Löwdin's projections in the DFT code, Ir's d orbitals hold 7.97 electrons, and dxy + dx²−y² − (dxz + dyz)/2 − dz² is +0.08, with z along the axis of Vzz. These counts move charge from anions to cations, so they compare only between sites with like neighbours, and to about 0.03 electron. A positive imbalance makes Vzz more positive, but uneven p orbitals, which aren't counted, often outweigh it.", "The isomer shift is against Ir metal, from the density at the nucleus by a straight line that is fitted to the measured shifts of 7 sites. So few sites make the known error itself unsure, and five of them are complex ions, which we calculated in salts of our own choice."]}, "run_times": {"this_property": ["r²SCAN single point with electric field gradients (8 atoms, 3,744 k-points): 4.3 min on 4 vCPUs (Intel Xeon).", "r²SCAN single point with electric field gradients on a coarser k-mesh as a check (8 atoms, 1,620 k-points): 62 s on 4 vCPUs (Intel Xeon).", "r²SCAN single point (8 atoms, 735 k-points): 92 s on 4 vCPUs (Intel Xeon).", "Together these used 28 vCPU-minutes."]}}